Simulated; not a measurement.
{"formula": "YRh4Sn6", "space_group": "I-42m", "property": "plasma frequency and Fermi velocity", "method": {"name": "r²SCAN", "program": "The DFT code and BoltzTraP2 26.3.1", "known_error": "In our tests on 28 metals, its plasma frequencies missed the measured ones by 13% in the median and were mostly too high, most of all in the magnets Fe and FeSn, at 1.7 and 2.6 times the measured."}, "notes": ["BoltzTraP2 interpolated the bands from 219 irreducible k-points. The sums over the Fermi surface are at 300 K, without spin–orbit coupling. The plasma frequency is Drude's, unscreened. All electrons are taken to have one mean free path λ, which isn't calculated. Correlations that make electrons heavier are left out."], "structure": {"cell": {"a": 6.937, "c": 9.663}, "sites": [["Y", "2a", 0, 0, 0], ["Rh", "8i", 0.1861, 0.1861, 0.4228], ["Sn", "4c", 0, 0.5, 0], ["Sn", "8i", 0.1645, 0.1645, 0.7028]], "relaxed_in": "r²SCAN", "starting_structure": "a calculated one from the Open Quantum Materials Database"}, "values": {"plasma_frequency_eV": 3.0, "rms_fermi_velocity_1e5_m_per_s": 3.97, "resistivity_times_mean_free_path_1e-16_ohm_m2": 23.9, "lowest_plasma_frequency_eV": 2.5, "highest_plasma_frequency_eV": 3.22, "resistivity_times_mean_free_path_along_best_axis_1e-16_ohm_m2": 21.2, "resistivity_times_mean_free_path_along_worst_axis_1e-16_ohm_m2": 31.9}, "ground_state": {"method": "r²SCAN", "program": "dft", "energy_above_hull_meV_per_atom": 0, "magnetic_order": "none"}, "notes_on_the_results": {"notes": ["The plasma frequency is 3.22 eV in the ab plane and 2.50 along c, with a root mean square of 3.00. On their own k-mesh, these sums have 0.46 states per eV and atom at the Fermi level.", "The resistivity times λ is 21.2 × 10⁻¹⁶ Ω m² in the ab plane and 31.9 along c, with a harmonic mean of 23.9."]}, "run_times": {"this_property": ["r²SCAN single point with band energies (11 atoms, 192 k-points, bands at 40 k-points): 24 s on 4 vCPUs (AMD EPYC).", "r²SCAN single point with band energies, 4 runs (11 atoms, 192 k-points): from 12 s (bands at 102 k-points) to 42 s (bands at 320 k-points) on 16 vCPUs (AMD EPYC), summing to 2.0 min.", "BoltzTraP2, band interpolation and Boltzmann transport, 3 runs (11 atoms, 4 bands): from 3 s (40 irreducible k-points) to 4 s (219 irreducible k-points) on 4 vCPUs (AMD EPYC), summing to 10 s.", "Together these used 34 vCPU-minutes."]}}